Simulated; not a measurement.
{"formula": "Ni2AlSi3", "space_group": "C222_1", "property": "plasma frequency and Fermi velocity", "method": {"name": "r²SCAN", "program": "The DFT code and BoltzTraP2 26.3.1", "known_error": "In our tests on 28 metals, its plasma frequencies missed the measured ones by 13% in the median and were mostly too high, most of all in the magnets Fe and FeSn, at 1.7 and 2.6 times the measured."}, "notes": ["BoltzTraP2 interpolated the bands from 232 irreducible k-points. The sums over the Fermi surface are at 300 K, without spin–orbit coupling. The plasma frequency is Drude's, unscreened. All electrons are taken to have one mean free path λ, which isn't calculated. Correlations that make electrons heavier are left out."], "values": {"plasma_frequency_eV": 4.78, "rms_fermi_velocity_1e5_m_per_s": 8.48, "resistivity_times_mean_free_path_1e-16_ohm_m2": 19.1, "lowest_plasma_frequency_eV": 3.31, "highest_plasma_frequency_eV": 5.5, "resistivity_times_mean_free_path_along_best_axis_1e-16_ohm_m2": 15.1, "resistivity_times_mean_free_path_along_worst_axis_1e-16_ohm_m2": 32.5}, "structure": {"cell": {"a": 5.465, "b": 10.385, "c": 5.462}, "sites": [["Ni", "4b", 0, 0.1344, 0.25], ["Ni", "4b", 0, 0.3659, 0.25], ["Al", "4a", 0.247, 0, 0], ["Si", "4a", 0.7449, 0, 0], ["Si", "8c", 0.1544, 0.2508, 0.9053]], "relaxed_in": "r²SCAN", "starting_structure": "a calculated one, made by putting other elements into a structure from the Materials Project or the Crystallography Open Database and relaxing it with the learned potential PET-OMat"}, "ground_state": {"method": "r²SCAN", "program": "dft", "energy_above_hull_meV_per_atom": 59, "magnetic_order": "none"}, "notes_on_the_results": {"notes": ["The plasma frequency is 5.50 eV along c, 5.24 along a and 3.31 along b, with a root mean square of 4.78. On their own k-mesh, these sums have 0.16 states per eV and atom at the Fermi level.", "The resistivity times λ is 15.1 × 10⁻¹⁶ Ω m² along c, 16.6 along a and 32.5 along b, with a harmonic mean of 19.1.", "The remaining notes are on the crystal's structure and ground state.", "The crystal lies 59 meV per atom above another structure of this formula, one from our own calculations in space group P-4m2."]}, "run_times": {"this_property": ["r²SCAN single point with band energies, 3 runs (12 atoms, 300 k-points): from 9 s (bands at 83 k-points) to 21 s (bands at 320 k-points) on 16 vCPUs (AMD EPYC), summing to 45 s.", "BoltzTraP2, band interpolation and Boltzmann transport, 2 runs (12 atoms, 4 bands): 6 s (83 irreducible k-points) and 7 s (232 irreducible k-points) on 4 vCPUs (Intel Xeon).", "Together these used 13 vCPU-minutes."]}}